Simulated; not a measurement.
{"formula": "CaTi11O20", "space_group": "P-1", "property": "band gap", "method": {"name": "HSE06, without phonons or spin–orbit coupling", "program": "dft", "known_error": "In our tests on seven magnetic oxides of Ti or V, HSE06's gap was 0.9 to 2.2 eV wider than the measured one."}, "notes": ["HSE06 can hold up moments and open a false gap in a compound that is really a metal, as many with one d electron or a mixed valence are.", "The remaining notes are on the crystal's structure and ground state.", "r²SCAN+U can choose the wrong magnetic order, or give one to a crystal that really has none.", "A U can give moments to a compound with one d electron that really has none, as it does the metal SrVO₃, and VO₂, whose ions really pair."], "caution": "The crystal's structure or ground state is in some doubt; see the notes after the results.", "structure": {"cell": {"a": 7.204, "b": 7.735, "c": 13.234, "alpha": 90.58, "beta": 92.98, "gamma": 104.35}, "sites": [["Ca", "2i", 0.0729, 0.1514, 0.2334], ["Ti", "2i", 0.1376, 0.3613, 0.714], ["Ti", "2i", 0.1733, 0.5691, 0.0736], ["Ti", "2i", 0.1752, 0.4209, 0.4843], ["Ti", "2i", 0.1845, 0.284, 0.9182], ["Ti", "2i", 0.1911, 0.06, 0.5703], ["Ti", "2i", 0.1851, 0.9229, 0.9991], ["Ti", "2i", 0.2013, 0.8063, 0.4199], ["Ti", "2i", 0.4594, 0.5654, 0.2907], ["Ti", "2i", 0.4825, 0.7754, 0.6305], ["Ti", "2i", 0.4863, 0.7045, 0.8753], ["Ti", "2i", 0.4875, 0.067, 0.7952], ["O", "2i", 0.0058, 0.8371, 0.5254], ["O", "2i", 0.0037, 0.1171, 0.6717], ["O", "2i", 0.0047, 0.3938, 0.8261], ["O", "2i", -0.0032, 0.6791, 0.9729], ["O", "2i", 0.0005, 0.5537, 0.398], ["O", "2i", 0.0228, 0.0418, 0.9033], ["O", "2i", 0.3164, 0.3228, 0.6], ["O", "2i", 0.3138, 0.3785, 0.3684], ["O", "2i", 0.324, 0.6741, 0.5146], ["O", "2i", 0.319, 0.955, 0.6677], ["O", "2i", 0.3252, 0.5342, 0.9538], ["O", "2i", 0.3349, 0.4463, 0.1695], ["O", "2i", 0.3401, 0.8253, 0.0988], ["O", "2i", 0.3334, 0.8817, 0.8742], ["O", "2i", 0.3339, 0.1814, 0.0262], ["O", "2i", 0.333, 0.0526, 0.4523], ["O", "2i", 0.3393, 0.2584, 0.7968], ["O", "2i", 0.358, 0.7615, 0.3041], ["O", "2i", 0.3485, 0.584, 0.7353], ["O", "2i", 0.3807, 0.1167, 0.2344]], "relaxed_in": "r²SCAN+U (U = 1.4 eV on Ti)", "starting_structure": "a guess, made by putting other elements into another crystal's structure, and relaxing or resizing it with learned potentials"}, "values": {"band_gap_eV": 1.19, "gap_type": null, "least_direct_gap_eV": null, "sizes_of_the_largest_moments_within_atomic_spheres_μB": {"Ti": 0.64}}, "ground_state": {"method": "r²SCAN+U", "program": "dft", "energy_above_hull_meV_per_atom": 19, "band_gap_eV": 0.57, "magnetic_order": "antiferromagnetic", "kind_of_order_is_decided_in_this_method": false}, "notes_on_the_results": {"notes": ["Whether the gap is direct is left open, since the calculated cell, of 128 atoms, is nearly 4 copies of a smaller one, whose bands it folds together.", "The remaining notes are on the crystal's structure and ground state.", "The magnetic order is undecided, since the lowest states are too close to rank with confidence."]}, "run_times": {"this_property": ["HSE06 single point with band energies (128 atoms, 4 k-points, bands at 1 k-point, spin-polarised): 3.4 min on 32 vCPUs (AMD EPYC)."]}}